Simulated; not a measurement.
{"formula": "CsLi3Sr4Cl12", "space_group": "Im-3", "property": "spin–orbit splittings at the band edges", "method": {"name": "r²SCAN with spin–orbit coupling", "program": "dft", "known_error": "In our tests on 11 semiconductors with no atom heavier than tellurium, r²SCAN's split-off energies were typically 5% under the measured ones (in Carrier and Wei, arXiv:cond-mat/0403409), while its gaps are usually too narrow, and its spin splittings have had only one test against measurement (Sakano et al., arXiv:1205.3005)."}, "notes": ["The bands, and so the gap, were made self-consistent with spin–orbit coupling, with no atom moved.", "The crystal has an inversion, which with time reversal keeps every level twofold, so no band's spins are split.", "The remaining notes are on the crystal's structure and ground state.", "The gap of a halide in r²SCAN+rVV10 is typically 25 to 35% too narrow, by our tests."], "structure": {"cell": {"a": 10.422}, "sites": [["Cs", "2a", 0, 0, 0], ["Li", "6b", 0, 0.5, 0.5], ["Sr", "8c", 0.25, 0.25, 0.25], ["Cl", "24g", 0, 0.1635, 0.3235]], "relaxed_in": "r²SCAN+rVV10", "starting_structure": "a calculated one from the Alexandria database"}, "values": {"r²SCAN_gap_without_the_coupling_eV": 5.95, "r²SCAN_gap_with_the_coupling_eV": 5.94, "valence_top_at": "H", "conduction_bottom_at": "Γ", "valence_split_off_energy_eV": 0.016, "valence_spin_splitting_meV": 0, "valence_spin_splitting_coefficient_α_eV_Å": 0, "conduction_spin_splitting_meV": 0, "conduction_spin_splitting_coefficient_α_eV_Å": 0}, "ground_state": {"method": "r²SCAN+rVV10", "program": "dft", "energy_above_hull_meV_per_atom": 93, "magnetic_order": "none"}, "notes_on_the_results": {"notes": ["Without the coupling, the valence edge at H is a threefold level. With it, the edge there is twofold, counting spins, and a fourfold level lies 16 meV lower, which is the split-off energy. The coupling has the reverse of its sign in p orbitals, so papers often give this energy a minus sign.", "Without the coupling, the conduction edge isn't a threefold level that lies clear of the other bands, so it gets no split-off energy."]}, "run_times": {"this_property": ["r²SCAN single point, 2 runs (20 atoms): 11 s (3×3×3 k-mesh) and 14 s (4×4×4 k-mesh) on 4 vCPUs (Intel Xeon).", "r²SCAN single point with band energies (20 atoms, 3×3×3 k-mesh, bands at 25 k-points): 8 s on 16 vCPUs (Intel Xeon).", "r²SCAN single point with band energies (20 atoms, 3×3×3 k-mesh, bands at 14 k-points): 30 s on 4 vCPUs (Intel Xeon).", "r²SCAN+SOC single point with band energies (20 atoms, 3×3×3 k-mesh, with a search for the band edges over many further k-points): 12 s on 16 vCPUs (Intel Xeon).", "Together these used 9.0 vCPU-minutes."]}}